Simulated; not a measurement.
{"formula": "CeCoIn5", "space_group": "P4/mmm", "property": "relaxed structure and ground state", "method": {"name": "r²SCAN+D3", "program": "dft", "in_general": "The crystal is relaxed with density functional theory in a plane-wave PAW code, using r²SCAN+D3, with spin. That is r²SCAN, a meta-GGA functional, with the D3(BJ) correction for dispersion forces. DFT starts from a learned potential's guess (PET-MAD or PET-OMat) where that lies near the starting structure, and from the starting structure too where the guess goes far. A few collinear magnetic orders are tried wherever a moment survives, and the relaxation keeps the starting symmetry unless such an order lowers it. All this is at 0 K, for perfectly ordered crystals, without zero-point energy, spin–orbit coupling or a Hubbard U. D3 adds an attraction between pairs of atoms, whose strength goes by their elements and their numbers of neighbours. It is used with Becke–Johnson damping and without its three-body term. D4 has one, but its pair terms differ too, since they depend on charges and have other fitted numbers. In the binding between layers, chains or molecules, that difference outweighed the triples in about half of 38 crystals that we compared. For some elements the pairs' strength can change abruptly with the number of neighbours, which put steps of up to 75 meV per atom in the energies of their measured crystals as we scaled the cells. Such steps turned up with Cr, Mn, Fe, Co, Ni, Ge, Mo, Tc, Ru, Pd, In, Sn, W, Re, Tl and Pb, though seldom with some of them.", "caveats": ["In our tests, without D3, r²SCAN made most magnetic metals' net moments too large, a few by over half. A weak moment can be several times too large, and even a large one may not be real.", "r²SCAN puts the magnetic metals Cr, Fe and Co too low in energy beside many of their compounds, so one that has been made can seem unstable, most of all where that element is among its competing phases. In our tests, the formation energies of CoSb, Co₂P, Zr₂Co, HfCo₂, FeGe, FeSi and Cr₃Si lay about 0.1 to 0.2 eV per atom above measured ones, but those of Pt's alloys with Cr or Fe (CrPt₃, FePt, FePt₃ and Fe₃Pt) lay about as far below."]}, "notes": ["r²SCAN leaves the 4f electron of trivalent Ce at the Fermi level, which can make an insulator a metal. A partly filled 4f shell has several states in r²SCAN, and a calculation can end in one that is up to 0.1 eV per atom above the lowest. r²SCAN puts the magnetic metals Cr, Fe and Co too low in energy beside many of their compounds, so one that has been made can seem unstable, most of all where that element is among its competing phases. In our tests, the formation energies of CoSb, Co₂P, Zr₂Co, HfCo₂, FeGe, FeSi and Cr₃Si lay about 0.1 to 0.2 eV per atom above measured ones, but those of Pt's alloys with Cr or Fe (CrPt₃, FePt, FePt₃ and Fe₃Pt) lay about as far below.", "In our tests, without D3, r²SCAN made most magnetic metals' net moments too large, a few by over half. A weak moment can be several times too large, and even a large one may not be real.", "The dispersion term of r²SCAN+D3 can change abruptly with an atom's number of neighbours. As we scaled measured crystals' cells, this put steps of up to 15 meV per atom in the energies of some with Co, and of up to 5 meV per atom in the energies of some with In. We didn't check this crystal or its elements' references for such a step. One could make its cell and energy wrong."], "structure": {"cell": {"a": 4.601, "c": 7.453}, "sites": [["Ce", "1a", 0, 0, 0], ["Co", "1b", 0, 0, 0.5], ["In", "1c", 0.5, 0.5, 0], ["In", "4i", 0, 0.5, 0.3087]], "relaxed_in": "r²SCAN+D3", "starting_structure": "a measured one from the Crystallography Open Database", "before_relaxation": {"space_group": "P4/mmm", "cell": {"a": 4.601, "c": 7.54}, "sites": [["Ce", "1a", 0, 0, 0], ["Co", "1b", 0, 0, 0.5], ["In", "1c", 0.5, 0.5, 0], ["In", "4i", 0, 0.5, 0.3103]]}}, "values": {"volume_Å3_per_atom": 22.54, "density_g_per_cm3": 8.14, "formation_energy_eV_per_atom": -0.332, "band_gap_eV": 0.0, "magnetic_order": "antiferromagnetic", "net_spin_moment_μB_per_formula_unit": 0.0, "largest_atomic_spin_moment_μB": 0.96}, "measured": ["Measured at an unlisted temperature: a = 4.601 Å and c = 7.540 Å (Izvestiya Akademii Nauk SSSR, Metally, page 213, 1989; COD 1524640). The relaxed volume is 1.1% smaller. In the measured cell, the relaxed fractional coordinates put every atom within 0.02 Å of its measured place."], "notes_on_the_results": {"notes": ["Relaxed CeCoIn₅: space group P4/mmm, 7 atoms in the primitive cell, 22.54 Å³ per atom, 8.14 g/cm³", "Neighbours: Ce has 12 In at 3.25 Å. Co has 8 In at 2.71 Å [cube]. In1 has 4 Ce at 3.25 Å and 8 In at 3.25 Å [cuboctahedron]. In2 has 2 Co at 2.71 Å, 7 In (1 at 2.85 and 6 at 3.25 Å) and 2 Ce at 3.25 Å. The shortest Ce–Co distance is 3.73 Å.", "Formation energy: −0.332 eV per atom, from fcc Ce (space group Fm-3m), ferromagnetic fcc Co (space group Fm-3m; r²SCAN+D3 puts this form 24 meV per atom lower than hcp Co) and fcc In (space group Fm-3m, not its usual form).", "Magnetism: antiferromagnetic, with no net moment. Co spins are opposed in all of the Co–Co pairs at 4.60 Å and in none at 6.51 Å. Ce spins are opposed in all of the Ce–Ce pairs at 4.60 Å and in none at 6.51 Å. The spins form alternating (110) layers, 3.3 Å apart. The moments within atomic spheres, whose radii are about 0.4 of each atom's shortest bond and so grow with it, are Ce ±0.96, Co ±0.96 μB.", "This is the lowest state found from seven collinear starts. On the structure relaxed from parallel spins, rougher runs with fewer k-points give the states these energies in meV per Ce or Co atom, by the share of pairs that are opposed: this order (all of Co–Co at 4.58 Å and all of Ce–Ce at 4.58 Å), −15.0; all of Ce–Ce at 4.58 Å (no moment on Co), −8.2; half of Co–Co at 4.58 Å and half of Ce–Ce at 4.58 Å (0.2 μB on Co), −4.5; parallel (0.1 μB on Co), 0. With each relaxed and with the full k-points, this state lies 19.6 meV per Ce or Co atom below the state that parallel spins led to. The list leaves out further states, from −3.7 up.", "Band gap (r²SCAN+D3): none, so it is a metal. The density of states at the Fermi level, averaged over about 0.1 eV, is 0.48 per eV per atom."]}, "run_times": {"this_calculation": ["r²SCAN+D3 single point, 9 runs: from 12 s (7 atoms, 75 k-points, spin-polarised) to 2.4 min (7 atoms, 576 k-points, spin-polarised) on 4 vCPUs, summing to 13 min.", "r²SCAN+D3 single point, 2 runs (14 atoms, spin-polarised): 24 s (128 k-points, light settings) and 24 s (288 k-points) on 16 vCPUs.", "r²SCAN+D3 relaxation, 3 runs (spin-polarised): from 67 s (7 atoms, 256 k-points, 6 steps) to 1.9 min (7 atoms, 576 k-points, 4 steps) on 16 vCPUs, summing to 4.5 min.", "r²SCAN+D3 single point with band energies (14 atoms, 288 k-points, bands at 85 k-points, spin-polarised): 48 s on 16 vCPUs (AMD EPYC).", "s-dftd3, D3 dispersion energies at several volumes (7 atoms): 2 s on 4 vCPUs (AMD EPYC).", "Together these used 2.5 vCPU-hours."]}}